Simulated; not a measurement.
{"formula": "K2SrV4O12", "space_group": "P4/nbm", "property": "lattice thermal conductivity", "of": {"temperature_K": 600}, "method": {"name": "the phonons' Boltzmann equation with three-phonon, four-phonon and isotope scattering, and wave-like tunnelling between branches, on forces from r²SCAN", "program": "The DFT code, phono3py 4.13 and FourPhonon 1.3, with our own scripts for the force constants", "known_error": "In our tests near 300 K, some in PBEsol, crystals that were too anharmonic for this method or had imaginary modes came out at 0.3 to 4 times the measured value."}, "notes": ["An element's sites are numbered in the order in which the structure lists them.", "Wavevectors q are in the reciprocal axes of the conventional cell.", "The remaining notes are on the crystal's structure and ground state.", "In a chromate or an alkali metal's vanadate, the gap in r²SCAN can be too wide, as four were by 15 to 23% in our tests."], "caution": "Some of these results are doubtful; see the notes after them.", "structure": {"origin_choice": 2, "cell": {"a": 10.898, "c": 5.343}, "sites": [["K", "4e", 0, 0, 0], ["Sr", "2a", 0.25, 0.25, 0], ["V", "8l", 0.5301, 0.25, 0.5], ["O", "8m", 0.1259, 0.8741, 0.3958], ["O", "16n", 0.0552, 0.2046, 0.2641]], "relaxed_in": "r²SCAN", "starting_structure": "a measured one from the Crystallography Open Database"}, "values": {"conductivity_W_per_m_K": null}, "ground_state": {"method": "r²SCAN", "program": "dft", "energy_above_hull_meV_per_atom": 0, "magnetic_order": "none"}, "notes_on_the_results": {"notes": ["The conductivity isn't settled, since the calculation gives its phonons a mean width of 12.9% of their frequencies, which is too wide for the method, whose limit is 8%. That width may be the method's error, since the crystal has stiff bonds, with phonons up to 1032 cm⁻¹, and where such bonds swing, as in a molecular ion, this method can overstate four-phonon scattering. Without four-phonon scattering, whose calculated rates are unsure once they are so high, the mean width would be 6.2%. The fitted force constants give no imaginary phonon.", "The solution itself came to 0.84 W/(m K), as a mean over directions. That and the figures below may be far off, and count as no values. In our tests, crystals that were too anharmonic mostly came out at 0.4 to 0.9 times their measured conductivities, but CuI at 4 times. The force constants were fitted to the forces in 38 randomly displaced supercells, with Born charges found by perturbation theory with r²SCAN.", "By direction, the solution came to 0.82 W/(m K) in the plane of a and b, and 0.89 along c.", "The heat capacity is 2.25 MJ/(m³ K). In displacements as large as classical thermal motion's, the cubic forces are 21% of the harmonic ones. The strongest bonds set that figure, which says little of a loosely held atom. Over all the modes, most of which carry little heat, the phonons' widths are on average 12.9% of their frequencies, and would be 6.2% without four-phonon scattering. Four-phonon collisions make 48% of the scattering of those that carry the heat.", "Half of the heat is carried by phonons below 67 cm⁻¹, and nine tenths below 840, in a spectrum that reaches 1032 and whose widest gap runs from 681 to 783. Half is carried by free paths of over 0.75 nm, in modes that hold 3.2% of the heat capacity. Half is carried by phonons that are faster than 1.9 km/s, and half by those that live longer than 0.46 ps. These medians follow whichever modes still carry the heat, so more scattering can raise them.", "By frequency, in steps of 100 cm⁻¹ from zero, the shares of the heat are 64, 13, 4, 5, 0, 1, 0, 0 and 8%, with 4% above 900. By branch, counted from the lowest at each wavevector, the first 6 carry 13, 14, 13, 2, 3 and 1%, and the other 108 together 53%.", "These are the 8 modes with the largest shares of the heat on this mesh of 81 wavevectors, each with its number of equivalent wavevectors, its frequency, speed and lifetime, and their joint share: branch 1 at q = (1/3, 0, 1/9), ×8, 32 cm⁻¹, 2.3 km/s, 2.5 ps, 6.2%; branch 1 at q = (0, 0, 1/9), ×2, 20 cm⁻¹, 2.9 km/s, 5.0 ps, 3.5%; branch 2 at q = (0, 0, 1/9), ×2, 20 cm⁻¹, 2.9 km/s, 5.0 ps, 3.5%; branch 3 at q = (0, 0, 1/9), ×2, 32 cm⁻¹, 4.3 km/s, 2.2 ps, 3.4%; branch 2 at q = (1/3, 0, 1/9), ×8, 35 cm⁻¹, 2.6 km/s, 0.88 ps, 2.7%; branch 3 at q = (1/3, 0, 0), ×4, 29 cm⁻¹, 2.8 km/s, 1.1 ps, 2.7%; branch 3 at q = (1/3, 0, 1/9), ×8, 37 cm⁻¹, 2.7 km/s, 1.2 ps, 2.6%; branch 2 at q = (1/3, 1/3, 1/9), ×8, 41 cm⁻¹, 1.9 km/s, 1.6 ps, 2.2%. The modes nearest Γ also stand for the longer waves that the mesh misses, so their shares, and those of the lowest frequencies, depend on the mesh. The four-phonon rates are sampled at random, so the lifetime and share of a mode that is scattered mostly that way can be far off.", "It would be 41% higher without four-phonon scattering, 1% higher with one isotope of each element, and the same by relaxation times. Tunnelling between modes gives 72% of it, or 0.60 W/(m K), which is left out of the shares of the heat above. Our own correction for the longest sound waves, which phono3py's mesh samples poorly, gives 3% of the conductivity. In grains of 100 nm, whose walls scatter every phonon, it is 0.83 W/(m K), or 99% as much. That includes 0.60 W/(m K) of tunnelling, which was calculated again with the walls' scattering added to the modes' widths. Of the heat in those grains, tunnelling aside, half is carried below 69 cm⁻¹ and nine tenths below 842, and the lowest three branches carry 39%. With tunnelling, the conductivity within such a grain is 0.82 W/(m K) along a, 0.82 along b and 0.87 along c. Tunnelling isn't calculated again for the mean values without four-phonon scattering and with one isotope of each element, but is held at 0.60 W/(m K).", "By the fitted force constants, the lowest optical mode at Γ is 18 cm⁻¹, with 63% of its kinetic energy on O (57% on O2) and 27% on V; and the lowest mode of the waves that double the cell, at X, is 29 cm⁻¹, with 50% of its kinetic energy on O (40% on O2), 29% on V and 16% on Sr. Under 40 cm⁻¹ the fit can be off by tens of cm⁻¹, and can hide a weak instability. A mode can be low because its atoms are heavy, so these shares needn't show which atom is held most loosely.", "At 600 K its phonons are strongly damped. Heat then also shifts their frequencies, which is left out, and can change the value by a third or more. The widths and the four-phonon share may be too high, and the conductivity too low, since the crystal has stiff bonds, with phonons up to 1032 cm⁻¹, and where such bonds swing, as in a molecular ion, this method can overstate four-phonon scattering.", "In its harmonic spectrum, by frozen waves, a mode at Γ or on the zone's boundary is too soft, beside the calculation's noise, to be sure of its frequency or that it's real."]}, "run_times": {"this_property": ["Drawing of randomly displaced supercells: 2 s on 4 vCPUs (Intel Xeon).", "r²SCAN single point, 38 runs: from 10 s (152 atoms, 1 k-point) to 55 s (190 atoms, 4 k-points) on 16 vCPUs, summing to 16 min.", "r²SCAN single point, 4 runs (114 atoms, 1 k-point): 25 to 29 s each on 4 vCPUs (AMD EPYC), summing to 1.8 min.", "r²SCAN DFPT permittivity and Born charges with their ground state (38 atoms, 24 k-points, further k-points of its own for the field's response): 27 s on 16 vCPUs (AMD EPYC).", "phono3py and FourPhonon, phonon Boltzmann transport with three-phonon scattering and randomly sampled four-phonon processes, after a fit of force constants to given forces (38 atoms, 81 three-phonon q-points): 3.0 min on 16 vCPUs (AMD EPYC).", "Together these used 5.4 vCPU-hours."]}}